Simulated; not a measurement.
{"formula": "PbVO2(SeO3)F", "space_group": "Pbca", "property": "Bader charges", "method": {"name": "r²SCAN, with Bader's analysis of the density", "program": "our DFT code", "known_error": "In our tests on over 100 crystals, our DFT code's and VASP's mean charges of an element differed by 0.01 e in the median, and by about 0.3 e at most, in perchlorates, where our DFT code's match a calculation with all the electrons."}, "notes": ["Sites are numbered by element in the order of the structure's list, and are given only where an element's atoms differ by 0.05 e or more.", "A Bader charge is not an oxidation state: in a salt it's usually smaller, and in an alloy it also counts how the atoms share the space.", "Our own script averages the atoms' charges, and gives any maximum of the density on a bond between two like atoms of a non-metal or metalloid to those atoms.", "The values leave out spin–orbit coupling.", "The remaining notes are on the crystal's structure and ground state.", "In our tests on thirteen oxides of pentavalent V, the gap in r²SCAN was from 13% narrower than the measured one to 30% wider, and more often wider."], "structure": {"cell": {"a": 8.159, "b": 12.974, "c": 9.848}, "sites": [["Pb", "8c", 0.1463, 0.1744, 0.2387], ["V", "8c", 0.0821, 0.5969, 0.9492], ["Se", "8c", 0.1733, 0.5884, 0.5517], ["O", "8c", 0.0463, 0.016, 0.3732], ["O", "8c", 0.1323, 0.6074, 0.3873], ["O", "8c", 0.139, 0.1515, 0.5669], ["O", "8c", 0.1766, 0.6676, 0.8386], ["O", "8c", 0.2313, 0.0409, 0.055], ["F", "8c", 0.0974, 0.7011, 0.0999]], "relaxed_in": "r²SCAN", "starting_structure": "a measured one from the Crystallography Open Database"}, "values": {"mean_charges_e": {"Pb": 1.59, "V": 2.3, "Se": 2.11, "O": -1.05, "F": -0.77}, "charges_of_unlike_sites_e": {"O1": -0.98, "O2": -1.13, "O3": -1.12, "O4": -0.88, "O5": -1.12}, "mean_basin_volumes_Å3": {"Pb": 20.9, "V": 6.6, "Se": 15.7, "O": 14.7, "F": 12.9}}, "ground_state": {"method": "r²SCAN", "program": "our DFT code", "energy_above_hull_meV_per_atom": 0, "magnetic_order": "none"}, "run_times": {"this_property": ["Our DFT code, r²SCAN single point with Bader charges (72 atoms, 54 k-points): 1.7 min on 16 vCPUs (Intel Xeon)."]}}